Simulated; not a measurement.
{"material": "amorphous Sm₀.₉Sr₀.₁O₀.₈₈N₀.₃₈ on GaN", "family": "amorphous insulators on GaN and silicon carbide", "design": {"channel": "GaN", "host": "Sm", "guest": "Sr", "share": 0.1, "nitrogen": 0.3}, "what": "one periodic stack of amorphous Sm₀.₉Sr₀.₁O₀.₈₈N₀.₃₈ and GaN(0001), with two interfaces", "formula": "Ga120Sm42Sr5H18N140O47", "method": "Quenched from the melt with the learned potential PET-MAD, and partly relaxed in r²SCAN (our DFT code) with the channel's inner planes held. The barriers use this stack's line-up, HSE06 edges for the channel, and dielectric-dependent PBE0 edges for the vibrating glass. The channel is two mirrored halves, whose backs are capped with hydrogen and face each other across a gap.", "check_against_measurements": {"summary": "Barriers for holes were compared with 18 photoemission values from three groups, mostly of simple oxides on GaN. A change of insulator within one group's values was 0.63 eV off, against 1.03 eV for predicting no change, but among the metal oxides alone it was hardly better than predicting no change. Barriers for electrons failed the same check (1.6 eV off, no better than no change), and oxynitrides, the interface's own dipole and the other properties are unchecked.", "properties": {"barrier for holes": {"bar": "missed, with an error in a change of 0.63 eV, where 0.5 was allowed and predicting no change gives 1.03", "least_change_taken_as_resolved": "0.65 eV"}}, "failed": {"barrier for electrons": "an error in a change of 1.63 eV, against a bar of 0.50 and 1.60 for predicting no change"}}, "known_limit": "Against 12 measured cases on GaN and SiC, ten of this method's conduction edges were within about 0.8 eV, as often high as low. MgO's was about 3 eV too low, and that of an oxide of Al and Ti 1.5 eV too high. So a change in the barrier for electrons between insulators was no better than predicting none. Where our DFT code holds a lanthanide's 4f shell in the core, it uses pslibrary's PAW files with an added f projector. That projector was set by agreement with VASP, so a repeat in VASP isn't wholly independent.", "caveats": ["The learned potential treated Sm as Y. DFT has Sm with its 4f shell in the core, so the edges leave out any 4f levels.", "By our own rule, a cell is partly crystallised if its cations' strongest Bragg peak is over half a perfect crystal's. Glassy ones have 0.15 to 0.4 of it, and some lie between.", "The hybrid's gaps of these glasses can miss those of real films by about 2 eV either way. Silica's is 9.9 eV against a measured 8.9 (Afanas'ev and Stesmans, 2000), and MgO's barriers on GaN are 2.3 eV for holes and 0.1 for electrons, against a measured 1.2 and 2.8 (Supardan and colleagues, 2019)."], "caution": "Some of these results are doubtful; see the notes after them.", "quench_ps": 13.8, "partly_crystallised": false, "strongest_bragg_peak_of_the_cations": 0.344, "barriers_ev": {"electrons": 1.226, "holes": -1.243}, "r2scan_gap_at_one_k_point_ev": 0.973, "largest_force_left_ev_angstrom": 0.305, "structure_from_learned_potential": {"lattice_angstrom": [[9.567, 5.524, 0.0], [-9.567, 5.524, 0.0], [0.0, 0.0, 49.131]], "sites_fractional": [["Ga", 0.0049, 0.4983, 0.5709], ["Ga", 0.1604, 0.8302, 0.5734], ["Ga", 0.008, 0.0002, 0.5728], ["Ga", 0.1619, 0.3232, 0.5752], ["Ga", 0.3306, 0.6729, 0.5727], ["Ga", 0.3488, 0.1764, 0.5724], ["Ga", 0.4996, 0.5197, 0.5714], ["Ga", 0.6803, 0.8573, 0.5704], ["Ga", 0.4959, 0.9953, 0.5605], ["Ga", 0.6766, 0.3441, 0.5704], ["Ga", 0.8303, 0.6682, 0.569], ["Ga", 0.8238, 0.1489, 0.5703], ["N", 0.1678, 0.6714, 0.5582], ["N", 0.3294, 0.9994, 0.5587], ["N", 0.1758, 0.1675, 0.56], ["N", 0.322, 0.499, 0.5601], ["N", 0.5005, 0.83, 0.557], ["N", 0.508, 0.349, 0.5588], ["N", 0.6672, 0.6806, 0.5575], ["N", 0.8501, 0.0039, 0.5553], ["N", 0.6644, 0.1664, 0.5572], ["N", 0.8421, 0.5058, 0.5568], ["N", 0.0013, 0.8345, 0.5582], ["N", 0.9944, 0.3218, 0.5597], ["Ga", 0.1668, 0.6677, 0.5186], ["Ga", 0.3288, 0.9997, 0.5175], ["Ga", 0.1669, 0.1669, 0.5193], ["Ga", 0.3308, 0.499, 0.5193], ["Ga", 0.4999, 0.829, 0.5168], ["Ga", 0.501, 0.3359, 0.5187], ["Ga", 0.6666, 0.6681, 0.518], ["Ga", 0.8359, 0.0, 0.5169], ["Ga", 0.6695, 0.1697, 0.5168], ["Ga", 0.8353, 0.5013, 0.5177], ["Ga", 0.0002, 0.8341, 0.5185], ["Ga", 0.0002, 0.3317, 0.519], ["N", 0.0, 0.5, 0.5052], ["N", 0.1667, 0.8333, 0.5052], ["N", 0.0, 0.0, 0.5052], ["N", 0.1667, 0.3333, 0.5052], ["N", 0.3333, 0.6667, 0.5052], ["N", 0.3333, 0.1667, 0.5052], ["N", 0.5, 0.5, 0.5052], ["N", 0.6667, 0.8333, 0.5052], ["N", 0.5, 0.0, 0.5052], ["N", 0.6667, 0.3333, 0.5052], ["N", 0.8333, 0.6667, 0.5052], ["N", 0.8333, 0.1667, 0.5052], ["Ga", 0.0, 0.5, 0.4654], ["Ga", 0.1667, 0.8333, 0.4654], ["Ga", 0.0, 0.0, 0.4654], ["Ga", 0.1667, 0.3333, 0.4654], ["Ga", 0.3333, 0.6667, 0.4654], ["Ga", 0.3333, 0.1667, 0.4654], ["Ga", 0.5, 0.5, 0.4654], ["Ga", 0.6667, 0.8333, 0.4654], ["Ga", 0.5, 0.0, 0.4654], ["Ga", 0.6667, 0.3333, 0.4654], ["Ga", 0.8333, 0.6667, 0.4654], ["Ga", 0.8333, 0.1667, 0.4654], ["N", 0.1667, 0.6667, 0.4523], ["N", 0.3333, 1.0, 0.4523], ["N", 0.1667, 0.1667, 0.4523], ["N", 0.3333, 0.5, 0.4523], ["N", 0.5, 0.8333, 0.4523], ["N", 0.5, 0.3333, 0.4523], ["N", 0.6667, 0.6667, 0.4523], ["N", 0.8333, 1.0, 0.4523], ["N", 0.6667, 0.1667, 0.4523], ["N", 0.8333, 0.5, 0.4523], ["N", 0.0, 0.8333, 0.4523], ["N", 1.0, 0.3333, 0.4523], ["Ga", 0.1667, 0.6667, 0.4125], ["Ga", 0.3333, 1.0, 0.4125], ["Ga", 0.1667, 0.1667, 0.4125], ["Ga", 0.3333, 0.5, 0.4125], ["Ga", 0.5, 0.8333, 0.4125], ["Ga", 0.5, 0.3333, 0.4125], ["Ga", 0.6667, 0.6667, 0.4125], ["Ga", 0.8333, 1.0, 0.4125], ["Ga", 0.6667, 0.1667, 0.4125], ["Ga", 0.8333, 0.5, 0.4125], ["Ga", 0.0, 0.8333, 0.4125], ["Ga", 1.0, 0.3333, 0.4125], ["N", 0.0, 0.5, 0.3995], ["N", 0.1667, 0.8333, 0.3995], ["N", 0.0, 0.0, 0.3995], ["N", 0.1667, 0.3333, 0.3995], ["N", 0.3333, 0.6667, 0.3995], ["N", 0.3333, 0.1667, 0.3995], ["N", 0.5, 0.5, 0.3995], ["N", 0.6667, 0.8333, 0.3995], ["N", 0.5, 0.0, 0.3995], ["N", 0.6667, 0.3333, 0.3995], ["N", 0.8333, 0.6667, 0.3995], ["N", 0.8333, 0.1667, 0.3995], ["Ga", 0.0, 0.5, 0.3596], ["Ga", 0.1667, 0.8333, 0.3596], ["Ga", 0.0, 0.0, 0.3596], ["Ga", 0.1667, 0.3333, 0.3596], ["Ga", 0.3333, 0.6667, 0.3596], ["Ga", 0.3333, 0.1667, 0.3596], ["Ga", 0.5, 0.5, 0.3596], ["Ga", 0.6667, 0.8333, 0.3596], ["Ga", 0.5, 0.0, 0.3596], ["Ga", 0.6667, 0.3333, 0.3596], ["Ga", 0.8333, 0.6667, 0.3596], ["Ga", 0.8333, 0.1667, 0.3596], ["N", 0.1667, 0.6667, 0.3466], ["N", 0.3333, 1.0, 0.3466], ["N", 0.1667, 0.1667, 0.3466], ["N", 0.3333, 0.5, 0.3466], ["N", 0.5, 0.8333, 0.3466], ["N", 0.5, 0.3333, 0.3466], ["N", 0.6667, 0.6667, 0.3466], ["N", 0.8333, 1.0, 0.3466], ["N", 0.6667, 0.1667, 0.3466], ["N", 0.8333, 0.5, 0.3466], ["N", 0.0, 0.8333, 0.3466], ["N", 1.0, 0.3333, 0.3466], ["H", 0.3333, 1.0, 0.3258], ["H", 0.1667, 0.1667, 0.3258], ["H", 0.3333, 0.5, 0.3258], ["H", 0.5, 0.8333, 0.3258], ["H", 0.6667, 0.6667, 0.3258], ["H", 0.6667, 0.1667, 0.3258], ["H", 0.8333, 0.5, 0.3258], ["H", 0.0, 0.8333, 0.3258], ["H", 1.0, 0.3333, 0.3258], ["Ga", 0.9989, 0.4962, 0.9987], ["Ga", 0.1619, 0.8341, 0.0122], ["Ga", 0.9964, 0.9957, 0.9958], ["Ga", 0.1565, 0.3259, 0.9976], ["Ga", 0.3331, 0.6749, 0.9984], ["Ga", 0.3337, 0.1699, 0.9987], ["Ga", 0.4956, 0.5046, 0.9994], ["Ga", 0.6728, 0.8301, 0.9989], ["Ga", 0.5012, 0.0013, 0.0101], ["Ga", 0.6645, 0.3342, 0.0005], ["Ga", 0.8314, 0.6592, 0.9991], ["Ga", 0.8267, 0.1609, 0.9994], ["N", 0.1655, 0.667, 0.0137], ["N", 0.3329, 0.0025, 0.0139], ["N", 0.1638, 0.1632, 0.0115], ["N", 0.3238, 0.5011, 0.0113], ["N", 0.5034, 0.8338, 0.0129], ["N", 0.4963, 0.3357, 0.0128], ["N", 0.6656, 0.6634, 0.0133], ["N", 0.8343, 0.9982, 0.0126], ["N", 0.6652, 0.1689, 0.0147], ["N", 0.8344, 0.4955, 0.0138], ["N", 0.9949, 0.8335, 0.0141], ["N", 0.9946, 0.3284, 0.0123], ["Ga", 0.1662, 0.6621, 0.054], ["Ga", 0.3342, 0.0036, 0.0554], ["Ga", 0.1652, 0.1661, 0.0516], ["Ga", 0.3315, 0.4987, 0.0518], ["Ga", 0.501, 0.83, 0.0536], ["Ga", 0.5, 0.3345, 0.0525], ["Ga", 0.6663, 0.6657, 0.0526], ["Ga", 0.8339, 0.9999, 0.0521], ["Ga", 0.6706, 0.1707, 0.0543], ["Ga", 0.8341, 0.5, 0.0528], ["Ga", 0.9941, 0.8337, 0.0539], ["Ga", 0.9998, 0.3325, 0.0522], ["N", 0.0, 0.5, 0.0659], ["N", 0.1667, 0.8333, 0.0659], ["N", 0.0, 0.0, 0.0659], ["N", 0.1667, 0.3333, 0.0659], ["N", 0.3333, 0.6667, 0.0659], ["N", 0.3333, 0.1667, 0.0659], ["N", 0.5, 0.5, 0.0659], ["N", 0.6667, 0.8333, 0.0659], ["N", 0.5, 0.0, 0.0659], ["N", 0.6667, 0.3333, 0.0659], ["N", 0.8333, 0.6667, 0.0659], ["N", 0.8333, 0.1667, 0.0659], ["Ga", 0.0, 0.5, 0.1057], ["Ga", 0.1667, 0.8333, 0.1057], ["Ga", 0.0, 0.0, 0.1057], ["Ga", 0.1667, 0.3333, 0.1057], ["Ga", 0.3333, 0.6667, 0.1057], ["Ga", 0.3333, 0.1667, 0.1057], ["Ga", 0.5, 0.5, 0.1057], ["Ga", 0.6667, 0.8333, 0.1057], ["Ga", 0.5, 0.0, 0.1057], ["Ga", 0.6667, 0.3333, 0.1057], ["Ga", 0.8333, 0.6667, 0.1057], ["Ga", 0.8333, 0.1667, 0.1057], ["N", 0.1667, 0.6667, 0.1188], ["N", 0.3333, 1.0, 0.1188], ["N", 0.1667, 0.1667, 0.1188], ["N", 0.3333, 0.5, 0.1188], ["N", 0.5, 0.8333, 0.1188], ["N", 0.5, 0.3333, 0.1188], ["N", 0.6667, 0.6667, 0.1188], ["N", 0.8333, 1.0, 0.1188], ["N", 0.6667, 0.1667, 0.1188], ["N", 0.8333, 0.5, 0.1188], ["N", 0.0, 0.8333, 0.1188], ["N", 1.0, 0.3333, 0.1188], ["Ga", 0.1667, 0.6667, 0.1586], ["Ga", 0.3333, 1.0, 0.1586], ["Ga", 0.1667, 0.1667, 0.1586], ["Ga", 0.3333, 0.5, 0.1586], ["Ga", 0.5, 0.8333, 0.1586], ["Ga", 0.5, 0.3333, 0.1586], ["Ga", 0.6667, 0.6667, 0.1586], ["Ga", 0.8333, 1.0, 0.1586], ["Ga", 0.6667, 0.1667, 0.1586], ["Ga", 0.8333, 0.5, 0.1586], ["Ga", 0.0, 0.8333, 0.1586], ["Ga", 1.0, 0.3333, 0.1586], ["N", 0.0, 0.5, 0.1716], ["N", 0.1667, 0.8333, 0.1716], ["N", 0.0, 0.0, 0.1716], ["N", 0.1667, 0.3333, 0.1716], ["N", 0.3333, 0.6667, 0.1716], ["N", 0.3333, 0.1667, 0.1716], ["N", 0.5, 0.5, 0.1716], ["N", 0.6667, 0.8333, 0.1716], ["N", 0.5, 0.0, 0.1716], ["N", 0.6667, 0.3333, 0.1716], ["N", 0.8333, 0.6667, 0.1716], ["N", 0.8333, 0.1667, 0.1716], ["Ga", 0.0, 0.5, 0.2114], ["Ga", 0.1667, 0.8333, 0.2114], ["Ga", 0.0, 0.0, 0.2114], ["Ga", 0.1667, 0.3333, 0.2114], ["Ga", 0.3333, 0.6667, 0.2114], ["Ga", 0.3333, 0.1667, 0.2114], ["Ga", 0.5, 0.5, 0.2114], ["Ga", 0.6667, 0.8333, 0.2114], ["Ga", 0.5, 0.0, 0.2114], ["Ga", 0.6667, 0.3333, 0.2114], ["Ga", 0.8333, 0.6667, 0.2114], ["Ga", 0.8333, 0.1667, 0.2114], ["N", 0.1667, 0.6667, 0.2245], ["N", 0.3333, 1.0, 0.2245], ["N", 0.1667, 0.1667, 0.2245], ["N", 0.3333, 0.5, 0.2245], ["N", 0.5, 0.8333, 0.2245], ["N", 0.5, 0.3333, 0.2245], ["N", 0.6667, 0.6667, 0.2245], ["N", 0.8333, 1.0, 0.2245], ["N", 0.6667, 0.1667, 0.2245], ["N", 0.8333, 0.5, 0.2245], ["N", 0.0, 0.8333, 0.2245], ["N", 1.0, 0.3333, 0.2245], ["H", 0.3333, 1.0, 0.2452], ["H", 0.1667, 0.1667, 0.2452], ["H", 0.3333, 0.5, 0.2452], ["H", 0.5, 0.8333, 0.2452], ["H", 0.6667, 0.6667, 0.2452], ["H", 0.6667, 0.1667, 0.2452], ["H", 0.8333, 0.5, 0.2452], ["H", 0.0, 0.8333, 0.2452], ["H", 1.0, 0.3333, 0.2452], ["O", 0.3386, 0.7182, 0.9616], ["N", 0.5672, 0.2717, 0.7873], ["Sm", 0.0477, 0.4957, 0.7514], ["Sm", 0.6153, 0.4611, 0.6254], ["O", 0.2765, 0.3099, 0.771], ["N", 0.6615, 0.4236, 0.9064], ["Sm", 0.0584, 0.5463, 0.8876], ["Sm", 0.9556, 0.2993, 0.6922], ["Sm", 0.835, 0.7686, 0.8203], ["Sm", 0.9148, 0.595, 0.6944], ["Sm", 0.9077, 0.1856, 0.928], ["O", 0.2742, 0.5941, 0.9004], ["Sm", 0.2, 0.9247, 0.7034], ["O", 0.9916, 0.4693, 0.796], ["O", 0.9036, 0.3565, 0.9083], ["N", 0.9932, 0.975, 0.9576], ["N", 0.8567, 0.6554, 0.9624], ["N", 0.986, 0.745, 0.7928], ["O", 0.4718, 0.5092, 0.9623], ["Sr", 0.5682, 0.9417, 0.9455], ["O", 0.4643, 0.4127, 0.725], ["Sm", 0.1718, 0.1379, 0.9363], ["O", 0.5098, 0.127, 0.7241], ["O", 0.7831, 0.8702, 0.6533], ["Sm", 0.7235, 0.2033, 0.7446], ["Sm", 0.4893, 0.8698, 0.7344], ["Sm", 0.2759, 0.6188, 0.6955], ["O", 0.6556, 0.328, 0.9637], ["Sr", 0.1149, 0.3279, 0.8068], ["N", 0.2906, 0.6803, 0.7595], ["O", 0.7932, 0.5496, 0.6551], ["N", 0.7106, 0.3435, 0.6075], ["O", 0.0328, 0.5126, 0.9618], ["Sm", 0.8113, 0.0077, 0.7759], ["Sm", 0.5688, 0.0789, 0.6836], ["Sm", 0.3757, 0.5197, 0.7497], ["O", 0.2958, 0.3196, 0.8367], ["O", 0.0025, 0.9938, 0.6113], ["N", 0.413, 0.6178, 0.6629], ["Sm", 0.2652, 0.8337, 0.6441], ["Sm", 0.2928, 0.5122, 0.9408], ["Sm", 0.6155, 0.1223, 0.6183], ["N", 0.8782, 0.8106, 0.8652], ["O", 0.779, 0.1346, 0.9638], ["O", 0.4613, 0.3675, 0.6587], ["O", 0.2248, 0.0469, 0.7422], ["Sr", 0.7955, 0.9962, 0.8611], ["N", 0.9434, 0.2256, 0.7618], ["Sm", 0.1843, 0.8561, 0.7684], ["Sm", 0.4319, 0.7499, 0.7979], ["O", 0.1631, 0.2918, 0.6145], ["O", 0.1377, 0.8297, 0.611], ["Sm", 0.8209, 0.7915, 0.9386], ["O", 0.7983, 0.6538, 0.6055], ["O", 0.2687, 0.5989, 0.8286], ["O", 0.1372, 0.3065, 0.9591], ["O", 0.4045, 0.1844, 0.6085], ["Sm", 0.8631, 0.7221, 0.7492], ["Sm", 0.2322, 0.503, 0.6315], ["O", 0.3307, 0.3596, 0.916], ["Sm", 0.2861, 0.191, 0.6411], ["N", 0.0522, 0.7261, 0.7308], ["N", 0.9042, 0.9336, 0.7437], ["N", 0.7182, 0.0016, 0.6017], ["Sm", 0.5285, 0.0641, 0.8095], ["Sm", 0.779, 0.4015, 0.8147], ["Sm", 0.0895, 0.8656, 0.8806], ["O", 0.1663, 0.4183, 0.7225], ["O", 0.4957, 0.6852, 0.7186], ["O", 0.5417, 0.8727, 0.8391], ["O", 0.3517, 0.8518, 0.6975], ["Sm", 0.7764, 0.5764, 0.8732], ["Sm", 0.0923, 0.1757, 0.7389], ["Sm", 0.5518, 0.7728, 0.6332], ["O", 0.5098, 0.6049, 0.7869], ["O", 0.4974, 0.9431, 0.6458], ["O", 0.3125, 0.0398, 0.6647], ["Sm", 0.2462, 0.2543, 0.8782], ["N", 0.9924, 0.6809, 0.9084], ["N", 0.6835, 0.5299, 0.8305], ["O", 0.3465, 0.7139, 0.6103], ["O", 0.9288, 0.5206, 0.8515], ["O", 0.2391, 0.0703, 0.8975], ["N", 0.7859, 0.205, 0.6527], ["O", 0.0667, 0.7896, 0.6692], ["O", 0.6993, 0.2041, 0.8371], ["Sm", 0.9347, 0.7929, 0.6347], ["O", 0.0076, 0.1221, 0.6918], ["O", 0.5004, 0.5636, 0.6083], ["N", 0.5889, 0.9721, 0.7752], ["O", 0.1978, 0.7616, 0.8628], ["O", 0.0557, 0.4946, 0.6064], ["Sm", 0.5455, 0.5449, 0.6902], ["O", 0.0408, 0.1629, 0.897], ["Sm", 0.8108, 0.9197, 0.7018], ["Sm", 0.506, 0.361, 0.9393], ["Sm", 0.1047, 0.6639, 0.8209], ["Sr", 0.672, 0.2236, 0.8846], ["O", 0.3072, 0.8744, 0.8058], ["Sm", 0.3713, 0.7253, 0.8632], ["Sm", 0.8357, 0.4715, 0.9387], ["O", 0.7094, 0.0417, 0.9059], ["O", 0.8711, 0.9834, 0.8158], ["Sr", 0.125, 0.758, 0.9512], ["O", 0.7669, 0.6763, 0.7069], ["O", 0.668, 0.8178, 0.9617], ["N", 0.6967, 0.034, 0.7123], ["Sm", 0.89, 0.0796, 0.6343], ["Sm", 0.4788, 0.4154, 0.8094], ["N", 0.0852, 0.5042, 0.6669], ["Sm", 0.4293, 0.2355, 0.7492], ["Sm", 0.8924, 0.432, 0.6359], ["N", 0.8654, 0.3971, 0.7201], ["O", 0.3432, 0.1578, 0.9614]]}, "structure_after_r2scan": {"lattice_angstrom": [[9.567, 5.524, 0.0], [-9.567, 5.524, 0.0], [0.0, 0.0, 49.131]], "sites_fractional": [["Ga", 0.0064, 0.4968, 0.5709], ["Ga", 0.1605, 0.827, 0.5736], ["Ga", 0.0092, 0.9974, 0.5721], ["Ga", 0.1576, 0.3183, 0.5739], ["Ga", 0.3311, 0.6701, 0.5718], ["Ga", 0.3478, 0.1743, 0.5725], ["Ga", 0.4953, 0.5129, 0.5697], ["Ga", 0.6819, 0.8571, 0.5697], ["Ga", 0.4954, 0.9928, 0.5609], ["Ga", 0.6787, 0.3414, 0.5697], ["Ga", 0.8277, 0.6651, 0.5697], ["Ga", 0.8246, 0.1457, 0.5703], ["N", 0.1686, 0.67, 0.5577], ["N", 0.3294, 0.9979, 0.5586], ["N", 0.1763, 0.1651, 0.5592], ["N", 0.3186, 0.4954, 0.5588], ["N", 0.501, 0.8289, 0.5562], ["N", 0.5083, 0.3457, 0.5583], ["N", 0.6651, 0.6777, 0.5573], ["N", 0.8524, 0.0024, 0.5546], ["N", 0.6645, 0.1632, 0.5568], ["N", 0.8438, 0.5062, 0.5567], ["N", 0.0001, 0.8298, 0.5581], ["N", 0.9925, 0.3197, 0.559], ["Ga", 0.1667, 0.6677, 0.5186], ["Ga", 0.3287, 0.9995, 0.5179], ["Ga", 0.1671, 0.1666, 0.5193], ["Ga", 0.3298, 0.4986, 0.519], ["Ga", 0.4998, 0.8292, 0.5168], ["Ga", 0.5008, 0.3352, 0.5187], ["Ga", 0.6669, 0.6683, 0.5181], ["Ga", 0.8362, 0.0003, 0.5167], ["Ga", 0.6692, 0.169, 0.517], ["Ga", 0.8359, 0.5017, 0.5179], ["Ga", 1.0, 0.8334, 0.5188], ["Ga", 0.9997, 0.3314, 0.5191], ["N", 0.0, 0.5, 0.5052], ["N", 0.1667, 0.8333, 0.5052], ["N", 0.0, 0.0, 0.5052], ["N", 0.1667, 0.3333, 0.5052], ["N", 0.3333, 0.6667, 0.5052], ["N", 0.3333, 0.1667, 0.5052], ["N", 0.5, 0.5, 0.5052], ["N", 0.6667, 0.8333, 0.5052], ["N", 0.5, 0.0, 0.5052], ["N", 0.6667, 0.3333, 0.5052], ["N", 0.8333, 0.6667, 0.5052], ["N", 0.8333, 0.1667, 0.5052], ["Ga", 0.0, 0.5, 0.4654], ["Ga", 0.1667, 0.8333, 0.4654], ["Ga", 0.0, 0.0, 0.4654], ["Ga", 0.1667, 0.3333, 0.4654], ["Ga", 0.3333, 0.6667, 0.4654], ["Ga", 0.3333, 0.1667, 0.4654], ["Ga", 0.5, 0.5, 0.4654], ["Ga", 0.6667, 0.8333, 0.4654], ["Ga", 0.5, 0.0, 0.4654], ["Ga", 0.6667, 0.3333, 0.4654], ["Ga", 0.8333, 0.6667, 0.4654], ["Ga", 0.8333, 0.1667, 0.4654], ["N", 0.1667, 0.6667, 0.4523], ["N", 0.3333, 1.0, 0.4523], ["N", 0.1667, 0.1667, 0.4523], ["N", 0.3333, 0.5, 0.4523], ["N", 0.5, 0.8333, 0.4523], ["N", 0.5, 0.3333, 0.4523], ["N", 0.6667, 0.6667, 0.4523], ["N", 0.8333, 1.0, 0.4523], ["N", 0.6667, 0.1667, 0.4523], ["N", 0.8333, 0.5, 0.4523], ["N", 0.0, 0.8333, 0.4523], ["N", 1.0, 0.3333, 0.4523], ["Ga", 0.1667, 0.6667, 0.4125], ["Ga", 0.3333, 1.0, 0.4125], ["Ga", 0.1667, 0.1667, 0.4125], ["Ga", 0.3333, 0.5, 0.4125], ["Ga", 0.5, 0.8333, 0.4125], ["Ga", 0.5, 0.3333, 0.4125], ["Ga", 0.6667, 0.6667, 0.4125], ["Ga", 0.8333, 1.0, 0.4125], ["Ga", 0.6667, 0.1667, 0.4125], ["Ga", 0.8333, 0.5, 0.4125], ["Ga", 0.0, 0.8333, 0.4125], ["Ga", 1.0, 0.3333, 0.4125], ["N", 0.0, 0.5, 0.3995], ["N", 0.1667, 0.8333, 0.3995], ["N", 0.0, 0.0, 0.3995], ["N", 0.1667, 0.3333, 0.3995], ["N", 0.3333, 0.6667, 0.3995], ["N", 0.3333, 0.1667, 0.3995], ["N", 0.5, 0.5, 0.3995], ["N", 0.6667, 0.8333, 0.3995], ["N", 0.5, 0.0, 0.3995], ["N", 0.6667, 0.3333, 0.3995], ["N", 0.8333, 0.6667, 0.3995], ["N", 0.8333, 0.1667, 0.3995], ["Ga", 0.0, 0.5, 0.3596], ["Ga", 0.1667, 0.8333, 0.3596], ["Ga", 0.0, 0.0, 0.3596], ["Ga", 0.1667, 0.3333, 0.3596], ["Ga", 0.3333, 0.6667, 0.3596], ["Ga", 0.3333, 0.1667, 0.3596], ["Ga", 0.5, 0.5, 0.3596], ["Ga", 0.6667, 0.8333, 0.3596], ["Ga", 0.5, 0.0, 0.3596], ["Ga", 0.6667, 0.3333, 0.3596], ["Ga", 0.8333, 0.6667, 0.3596], ["Ga", 0.8333, 0.1667, 0.3596], ["N", 0.1667, 0.6667, 0.3466], ["N", 0.3333, 1.0, 0.3466], ["N", 0.1667, 0.1667, 0.3466], ["N", 0.3333, 0.5, 0.3466], ["N", 0.5, 0.8333, 0.3466], ["N", 0.5, 0.3333, 0.3466], ["N", 0.6667, 0.6667, 0.3466], ["N", 0.8333, 1.0, 0.3466], ["N", 0.6667, 0.1667, 0.3466], ["N", 0.8333, 0.5, 0.3466], ["N", 0.0, 0.8333, 0.3466], ["N", 1.0, 0.3333, 0.3466], ["H", 0.3333, 1.0, 0.3258], ["H", 0.1667, 0.1667, 0.3258], ["H", 0.3333, 0.5, 0.3258], ["H", 0.5, 0.8333, 0.3258], ["H", 0.6667, 0.6667, 0.3258], ["H", 0.6667, 0.1667, 0.3258], ["H", 0.8333, 0.5, 0.3258], ["H", 0.0, 0.8333, 0.3258], ["H", 1.0, 0.3333, 0.3258], ["Ga", 0.0047, 0.4984, 0.9993], ["Ga", 0.1624, 0.8336, 0.0125], ["Ga", 0.9939, 0.9946, 0.9961], ["Ga", 0.1573, 0.3255, 0.9987], ["Ga", 0.335, 0.6792, 0.0004], ["Ga", 0.335, 0.1652, 0.9999], ["Ga", 0.4969, 0.5008, 0.9984], ["Ga", 0.6707, 0.8292, 0.9983], ["Ga", 0.5011, 0.9996, 0.0091], ["Ga", 0.6621, 0.333, 0.0011], ["Ga", 0.8327, 0.6587, 0.9991], ["Ga", 0.8254, 0.1609, 0.9992], ["N", 0.1657, 0.6673, 0.0151], ["N", 0.3338, 0.9998, 0.0153], ["N", 0.1647, 0.1621, 0.0119], ["N", 0.326, 0.5023, 0.0112], ["N", 0.5067, 0.8351, 0.0142], ["N", 0.4952, 0.334, 0.0135], ["N", 0.6656, 0.6624, 0.0129], ["N", 0.8323, 0.9979, 0.0125], ["N", 0.6643, 0.168, 0.0147], ["N", 0.8355, 0.4939, 0.0137], ["N", 0.9956, 0.8338, 0.0143], ["N", 0.9942, 0.3273, 0.0128], ["Ga", 0.1661, 0.6626, 0.0544], ["Ga", 0.3348, 0.0033, 0.0554], ["Ga", 0.1653, 0.1658, 0.0517], ["Ga", 0.3322, 0.4989, 0.0515], ["Ga", 0.5018, 0.8311, 0.0538], ["Ga", 0.4997, 0.3345, 0.0526], ["Ga", 0.666, 0.6655, 0.0521], ["Ga", 0.8333, 0.9998, 0.0518], ["Ga", 0.67, 0.1701, 0.054], ["Ga", 0.8341, 0.4996, 0.0526], ["Ga", 0.9942, 0.8337, 0.0538], ["Ga", 0.9994, 0.3322, 0.0522], ["N", 0.0, 0.5, 0.0659], ["N", 0.1667, 0.8333, 0.0659], ["N", 0.0, 0.0, 0.0659], ["N", 0.1667, 0.3333, 0.0659], ["N", 0.3333, 0.6667, 0.0659], ["N", 0.3333, 0.1667, 0.0659], ["N", 0.5, 0.5, 0.0659], ["N", 0.6667, 0.8333, 0.0659], ["N", 0.5, 0.0, 0.0659], ["N", 0.6667, 0.3333, 0.0659], ["N", 0.8333, 0.6667, 0.0659], ["N", 0.8333, 0.1667, 0.0659], ["Ga", 0.0, 0.5, 0.1057], ["Ga", 0.1667, 0.8333, 0.1057], ["Ga", 0.0, 0.0, 0.1057], ["Ga", 0.1667, 0.3333, 0.1057], ["Ga", 0.3333, 0.6667, 0.1057], ["Ga", 0.3333, 0.1667, 0.1057], ["Ga", 0.5, 0.5, 0.1057], ["Ga", 0.6667, 0.8333, 0.1057], ["Ga", 0.5, 0.0, 0.1057], ["Ga", 0.6667, 0.3333, 0.1057], ["Ga", 0.8333, 0.6667, 0.1057], ["Ga", 0.8333, 0.1667, 0.1057], ["N", 0.1667, 0.6667, 0.1188], ["N", 0.3333, 1.0, 0.1188], ["N", 0.1667, 0.1667, 0.1188], ["N", 0.3333, 0.5, 0.1188], ["N", 0.5, 0.8333, 0.1188], ["N", 0.5, 0.3333, 0.1188], ["N", 0.6667, 0.6667, 0.1188], ["N", 0.8333, 1.0, 0.1188], ["N", 0.6667, 0.1667, 0.1188], ["N", 0.8333, 0.5, 0.1188], ["N", 0.0, 0.8333, 0.1188], ["N", 1.0, 0.3333, 0.1188], ["Ga", 0.1667, 0.6667, 0.1586], ["Ga", 0.3333, 1.0, 0.1586], ["Ga", 0.1667, 0.1667, 0.1586], ["Ga", 0.3333, 0.5, 0.1586], ["Ga", 0.5, 0.8333, 0.1586], ["Ga", 0.5, 0.3333, 0.1586], ["Ga", 0.6667, 0.6667, 0.1586], ["Ga", 0.8333, 1.0, 0.1586], ["Ga", 0.6667, 0.1667, 0.1586], ["Ga", 0.8333, 0.5, 0.1586], ["Ga", 0.0, 0.8333, 0.1586], ["Ga", 1.0, 0.3333, 0.1586], ["N", 0.0, 0.5, 0.1716], ["N", 0.1667, 0.8333, 0.1716], ["N", 0.0, 0.0, 0.1716], ["N", 0.1667, 0.3333, 0.1716], ["N", 0.3333, 0.6667, 0.1716], ["N", 0.3333, 0.1667, 0.1716], ["N", 0.5, 0.5, 0.1716], ["N", 0.6667, 0.8333, 0.1716], ["N", 0.5, 0.0, 0.1716], ["N", 0.6667, 0.3333, 0.1716], ["N", 0.8333, 0.6667, 0.1716], ["N", 0.8333, 0.1667, 0.1716], ["Ga", 0.0, 0.5, 0.2114], ["Ga", 0.1667, 0.8333, 0.2114], ["Ga", 0.0, 0.0, 0.2114], ["Ga", 0.1667, 0.3333, 0.2114], ["Ga", 0.3333, 0.6667, 0.2114], ["Ga", 0.3333, 0.1667, 0.2114], ["Ga", 0.5, 0.5, 0.2114], ["Ga", 0.6667, 0.8333, 0.2114], ["Ga", 0.5, 0.0, 0.2114], ["Ga", 0.6667, 0.3333, 0.2114], ["Ga", 0.8333, 0.6667, 0.2114], ["Ga", 0.8333, 0.1667, 0.2114], ["N", 0.1667, 0.6667, 0.2245], ["N", 0.3333, 1.0, 0.2245], ["N", 0.1667, 0.1667, 0.2245], ["N", 0.3333, 0.5, 0.2245], ["N", 0.5, 0.8333, 0.2245], ["N", 0.5, 0.3333, 0.2245], ["N", 0.6667, 0.6667, 0.2245], ["N", 0.8333, 1.0, 0.2245], ["N", 0.6667, 0.1667, 0.2245], ["N", 0.8333, 0.5, 0.2245], ["N", 0.0, 0.8333, 0.2245], ["N", 1.0, 0.3333, 0.2245], ["H", 0.3333, 1.0, 0.2452], ["H", 0.1667, 0.1667, 0.2452], ["H", 0.3333, 0.5, 0.2452], ["H", 0.5, 0.8333, 0.2452], ["H", 0.6667, 0.6667, 0.2452], ["H", 0.6667, 0.1667, 0.2452], ["H", 0.8333, 0.5, 0.2452], ["H", 0.0, 0.8333, 0.2452], ["H", 1.0, 0.3333, 0.2452], ["O", 0.3459, 0.7401, 0.9653], ["N", 0.5938, 0.275, 0.7873], ["Sm", 0.0912, 0.5172, 0.7528], ["Sm", 0.5963, 0.4389, 0.6244], ["O", 0.3125, 0.3181, 0.7713], ["N", 0.6721, 0.4083, 0.9079], ["Sm", 0.0852, 0.5745, 0.8902], ["Sm", 0.9777, 0.2989, 0.6916], ["Sm", 0.7926, 0.7438, 0.8195], ["Sm", 0.9484, 0.6, 0.6952], ["Sm", 0.9089, 0.1658, 0.9284], ["O", 0.3101, 0.6621, 0.9075], ["Sm", 0.2366, 0.9298, 0.7055], ["O", 0.0358, 0.4881, 0.7977], ["O", 0.9407, 0.3608, 0.9091], ["N", 0.981, 0.9744, 0.9581], ["N", 0.8679, 0.6559, 0.963], ["N", 0.9621, 0.7282, 0.7962], ["O", 0.4711, 0.4914, 0.9618], ["Sr", 0.5571, 0.9377, 0.9434], ["O", 0.5254, 0.4261, 0.7245], ["Sm", 0.1765, 0.1402, 0.9398], ["O", 0.5022, 0.0863, 0.7251], ["O", 0.7926, 0.8652, 0.6533], ["Sm", 0.7571, 0.2075, 0.7461], ["Sm", 0.513, 0.8737, 0.7354], ["Sm", 0.309, 0.61, 0.6954], ["O", 0.6451, 0.324, 0.9647], ["Sr", 0.1003, 0.3041, 0.8098], ["N", 0.3357, 0.6698, 0.7583], ["O", 0.7796, 0.542, 0.6569], ["N", 0.7191, 0.3435, 0.6061], ["O", 0.0564, 0.5217, 0.9633], ["Sm", 0.8397, 0.0041, 0.7792], ["Sm", 0.5875, 0.0766, 0.6823], ["Sm", 0.4342, 0.5347, 0.7503], ["O", 0.295, 0.3119, 0.836], ["O", 0.0075, 0.9852, 0.6096], ["N", 0.4407, 0.6119, 0.6613], ["Sm", 0.2753, 0.8121, 0.645], ["Sm", 0.294, 0.5248, 0.9437], ["Sm", 0.614, 0.1158, 0.6176], ["N", 0.861, 0.8048, 0.8645], ["O", 0.774, 0.1378, 0.9637], ["O", 0.4485, 0.346, 0.6598], ["O", 0.2427, 0.0642, 0.7417], ["Sr", 0.8139, 0.0063, 0.8602], ["N", 0.9647, 0.2241, 0.7646], ["Sm", 0.1604, 0.8829, 0.7724], ["Sm", 0.443, 0.7445, 0.8006], ["O", 0.1454, 0.2761, 0.612], ["O", 0.1447, 0.8236, 0.6109], ["Sm", 0.8148, 0.7807, 0.9377], ["O", 0.7857, 0.6483, 0.6057], ["O", 0.2911, 0.63, 0.8381], ["O", 0.1365, 0.3037, 0.9612], ["O", 0.4036, 0.1861, 0.6085], ["Sm", 0.8544, 0.6987, 0.7499], ["Sm", 0.2527, 0.4956, 0.6294], ["O", 0.3179, 0.3776, 0.9144], ["Sm", 0.2705, 0.1614, 0.6441], ["N", 0.0756, 0.7274, 0.7352], ["N", 0.9357, 0.9276, 0.7456], ["N", 0.7219, 0.9977, 0.6003], ["Sm", 0.5507, 0.0663, 0.81], ["Sm", 0.8064, 0.4141, 0.813], ["Sm", 0.0796, 0.8929, 0.8836], ["O", 0.1903, 0.4055, 0.7216], ["O", 0.5585, 0.7049, 0.7176], ["O", 0.5729, 0.8931, 0.8389], ["O", 0.3693, 0.8365, 0.696], ["Sm", 0.7816, 0.5747, 0.8747], ["Sm", 0.1261, 0.191, 0.741], ["Sm", 0.5769, 0.7722, 0.6308], ["O", 0.5634, 0.623, 0.7904], ["O", 0.5155, 0.9288, 0.6462], ["O", 0.3498, 0.0382, 0.6647], ["Sm", 0.2478, 0.2503, 0.8782], ["N", 0.9937, 0.6965, 0.9097], ["N", 0.686, 0.515, 0.8328], ["O", 0.3559, 0.7124, 0.6087], ["O", 0.9391, 0.5195, 0.8547], ["O", 0.2906, 0.1041, 0.9022], ["N", 0.7928, 0.2078, 0.6517], ["O", 0.0881, 0.8001, 0.6701], ["O", 0.7431, 0.2133, 0.8349], ["Sm", 0.9385, 0.7875, 0.6355], ["O", 0.0279, 0.1159, 0.6791], ["O", 0.4795, 0.5399, 0.6061], ["N", 0.6121, 0.9668, 0.7776], ["O", 0.2075, 0.8027, 0.8657], ["O", 0.0648, 0.4952, 0.6055], ["Sm", 0.5903, 0.5493, 0.6867], ["O", 0.0339, 0.1033, 0.8974], ["Sm", 0.8327, 0.9157, 0.7014], ["Sm", 0.4914, 0.3305, 0.9348], ["Sm", 0.1169, 0.682, 0.8247], ["Sr", 0.7206, 0.2468, 0.8813], ["O", 0.3115, 0.8769, 0.8041], ["Sm", 0.402, 0.7882, 0.8687], ["Sm", 0.8393, 0.4576, 0.9411], ["O", 0.7082, 0.043, 0.9044], ["O", 0.9395, 0.0469, 0.819], ["Sr", 0.1341, 0.7677, 0.9519], ["O", 0.8078, 0.6898, 0.7054], ["O", 0.6584, 0.8141, 0.9614], ["N", 0.7371, 0.0531, 0.7122], ["Sm", 0.9138, 0.09, 0.6352], ["Sm", 0.483, 0.3983, 0.8098], ["N", 0.1094, 0.5162, 0.667], ["Sm", 0.4628, 0.2371, 0.748], ["Sm", 0.8977, 0.4355, 0.6361], ["N", 0.8947, 0.4011, 0.7212], ["O", 0.339, 0.1258, 0.9639]]}, "definitions": "The barrier for holes is the channel's valence edge less the insulator's, and that for electrons is the insulator's conduction edge less the channel's. By our own rule, the glass's valence edge passes over one filled level for every 20 anions, which in oxides usually puts it 0.2 to 0.7 eV under the highest, and with nitrogen can put it further. Its conduction edge passes over up to as many empty levels that are spread over fewer than ten atoms.", "notes_on_the_results": {"caveats": ["Half or more of this design's stacks partly crystallised, so its mean barriers aren't those of a wholly amorphous insulator."]}, "run_times": ["r²SCAN and HSE06 on the channel's crystal in our DFT code (4 atoms): 11 s on 16 vCPUs (Intel Xeon).", "melt, quench and vibrations of the glass with PET-MAD, 6 runs (95 atoms): 736 to 1,253 s each on 4 vCPUs (AMD EPYC, Intel Xeon).", "r²SCAN relaxation of the glass in our DFT code, 6 runs (95 atoms): 220 to 1,102 s each on 16 vCPUs (Intel Xeon).", "levels of the glass in our DFT code, once with HSE06 and twice with dielectric-dependent PBE0, 6 runs (95 atoms): 333 to 635 s each on 16 vCPUs (Intel Xeon).", "melt and quench of the insulator on the channel with PET-MAD, 10 runs (282 atoms): 790 to 1,438 s each on 16 vCPUs (AMD EPYC, Intel Xeon).", "r²SCAN relaxation of the stack in our DFT code, 10 runs (372 atoms): 877 to 1,433 s each on 16 vCPUs (Intel Xeon)."]}